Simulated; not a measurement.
{"step": "CHCHCHCH* → CHCHCH* + CH*", "face": "θ-CuAl₂(001)", "about": "Part of a network of reactions for the thermal atomic layer deposition of CuAl2 on itself. The slab was cut from the crystal at rev-vdW-DF2's lattice (a = 6.044, c = 4.870 Å), and is 7.1 Å thick, with its lowest 55% of atoms held and Al outermost. In rev-vdW-DF2 it had the lowest surface energy of 29 endings of 9 low-index faces that aren't polar, each in its smallest cell, at chemical potentials midway between those of the film's equilibria with its two neighbouring solids. In rev-vdW-DF2's tests of this slab with Cl, CO and an adatom, a finer k-mesh than the energies' moved an energy of adsorption by up to 0.07 eV (5.8%), a wider cell (where the site was the same) by 0.02 eV (1.8%), and more held layers by 0.10 eV (8.0%), where the percentages are of those energies' mean size. The film is taken to be this form of the crystal, though it may grow in another, or be amorphous.", "method": "Plane-wave PAW DFT in our DFT code. rev-vdW-DF2 made the structures and vibrations, from starts that learned potentials proposed, and r²SCAN+rVV10, optB88-vdW and RPBE are single points on those structures. optB88-vdW is close kin to rev-vdW-DF2, so their agreement shows little, and RPBE has no dispersion, so it binds large fragments too weakly. A star marks what is adsorbed. Each fragment is alone in its cell on a clean face, where a film that grows is crowded and rough. Energies are electronic, with no zero-point energy unless they say so. The slab is Al64Cu24, with its lowest 48 atoms held, in a cell of 1.46 nm² by 25 Å, with a dipole correction. Its k-mesh is 3×3 for structures and 3×3 for energies, which are extrapolated from a Gaussian smearing of 0.2 eV. Each energy had a search for lower electronic states. rev-vdW-DF2's also tested for a magnet, and the other methods have spin only where it found one. Wavenumbers are with the slab held still, so by the reduced mass the stretch of a bond to one of its atoms is too low, by up to about half where that atom is much the lighter. Reactants and products are each at their lowest found, and apart, from runs that aren't among those timed here. Atoms count as bonded within 1.22 times the sum of their covalent radii plus 0.1 Å, and hollows of different stacking aren't told apart.", "search": "The learned potential PET-MAD began 18 scans and 40 guesses with the bonds half made, and refined the lowest, which it also tried at 24 other places. Another learned potential climbed from 32 copies of the lowest tops. DFT tried 3 of the lowest paths, and a lower one may exist. Moves between sites and conformers are taken to be faster than the step. One calculator jumped between all these structures, which is the likely cause of any warning on its trajectory's energy.", "known_errors": ["Against 15 barriers of small molecules on Ru, Rh, Ir and NiAl, derived from measurements (three are those of functionals that match molecular beams, one of them RPBE), the mean absolute error was 0.41 eV (46% of the mean size) in rev-vdW-DF2, 0.50 (55%) in r²SCAN+rVV10, 0.35 (39%) in optB88-vdW and 0.16 (18%) in RPBE. On average rev-vdW-DF2 put the 7 from the gas 0.56 eV (77%) too low, the 5 splittings on the surface 0.29 eV (31%) too low and the 3 recombinations 0.28 eV (22%) too high. In rev-vdW-DF2, 29 differences between them of over 0.2 eV (0.87 on average) were 58% off, and 86% had the right sign. So rev-vdW-DF2 missed our pass mark (0.2 eV and 25%, with differences under 50% off and 85% right in sign). RPBE met it. Trends between faces are barely tested. No measured case had a halogen, a precursor or a large ligand, or was on Mo or a silicide.", "A random 162 steps were searched again on PET-MAD alone, about three times as hard and from another seed. In rev-vdW-DF2 its top was over 0.1 eV lower (about 14% of a typical barrier) in 24, and that much higher in 11. Only 10 of the lower ones were converged saddles that lead to the products, and those were at most 0.5 eV lower.", "As a test of the program alone, VASP made r²SCAN+rVV10 single points on the same structures for 1099 steps of smaller fragments without spin. Its barriers differed from our DFT code's by a mean 0.004 eV (0.6% of their mean size), and by at most 0.03."], "outcome": "The top is a saddle that was converged on DFT's forces, with a negative curvature along its mode. DFT relaxations from its two sides gave the structures before and after it. Those could stop at 0.05 eV/Å, so either may be a shelf and no true minimum.", "top_above_the_reactants_eV": {"rev-vdW-DF2": 1.09, "r²SCAN+rVV10": 0.94, "optB88-vdW": 1.09, "RPBE": 1.12, "range": "0.18 eV, 17% of their mean size (0.15 eV without RPBE)"}, "reaction_energy_eV": {"rev-vdW-DF2": -0.6, "r²SCAN+rVV10": -0.69, "optB88-vdW": -0.73, "RPBE": -0.67, "range": "0.13 eV, 19% of their mean size (0.13 eV without RPBE)", "signs": "agree"}, "rates": {"about": "By transition-state theory, at kT/h over the highest in free energy of the top and the two sides, with no tunnelling, diffusion or count of equivalent paths. Where two fragments meet, a constant is per site, and is to be multiplied by both coverages. The adsorbate's atoms vibrate harmonically on a rigid slab, with imaginary modes and those under 50 cm⁻¹ raised to that, which understates the entropy of what is loosely bound.", "°C": [200, 300, 400], "forward": {"rev-vdW-DF2_zero_point_change_to_the_top_eV": -0.08, "rev-vdW-DF2_prefactor_over_the_top_at_300_°C_per_s": "1.1e+13", "log10_rate_constant_per_s": {"rev-vdW-DF2": [2.2, 4.1, 5.5], "r²SCAN+rVV10": [3.8, 5.4, 6.6], "optB88-vdW": [2.1, 4.1, 5.5], "RPBE": [1.8, 3.8, 5.3], "range": [2.0, 1.6, 1.3], "range_without_RPBE": [1.7, 1.3, 1.1]}}, "backward": {"rev-vdW-DF2_zero_point_change_to_the_top_eV": -0.02, "rev-vdW-DF2_prefactor_over_the_top_at_300_°C_per_s": "6.1e+12", "log10_rate_constant_per_s": {"rev-vdW-DF2": [-5.1, -1.9, 0.3], "r²SCAN+rVV10": [-4.4, -1.4, 0.8], "optB88-vdW": [-6.6, -3.2, -0.8], "RPBE": [-6.2, -2.8, -0.5], "range": [2.2, 1.8, 1.6], "range_without_RPBE": [2.2, 1.8, 1.6]}}}, "in_rev-vdW-DF2": {"apart": {"CHCHCHCH*": "C to 2 Al (×2); C to 1 Al", "CH*": "C to 3 Al", "CHCHCH*": "C to 2 Al (×2)"}, "along_the_path": {"before": {"eV_against_the_top_on_the_structures_mesh": -0.72, "parting_C1–C3_Å": 1.51, "bonded": "C to 3 Al; C to 1 Al; C to 2 Al"}, "top": {"eV_against_the_top_on_the_structures_mesh": 0.0, "parting_C1–C3_Å": 2.08, "bonded": "C to 3 Al; C to 1 Al; C to 2 Al"}, "after": {"eV_against_the_top_on_the_structures_mesh": -1.13, "parting_C1–C3_Å": 3.07, "bonded": "C to 3 Al; C to 1 Al; C to 2 Al"}}, "at_the_top": {"bonds_to_the_slab_Å": {"C1–Al(s)": [2.02, 2.07, 2.08], "C3–Al(s)": [2.02], "C7–Al(s)": [2.01, 2.1]}, "own_bonds_Å": {"C1–H2": 1.1, "C3–H4": 1.09, "C3–C5": 1.39, "C5–H6": 1.1, "C5–C7": 1.45, "C7–H8": 1.1}, "bader_charge_e": -3.33, "bader_charges_e": {"C1": -1.62, "H2": 0.06, "C3": -0.55, "H4": 0.02, "C5": -0.03, "H6": 0.02, "C7": -1.22, "H8": 0.0}, "work_function_eV": {"clean": 4.06, "with_it": 3.92}, "largest_move_of_a_slab_atom_Å": 0.49, "wavenumbers_cm-1": "405i 162 211 302 365 379 418 453 472 614 653 746 783 847 906 1002 1139 1224 1243 1381 2926 2949 3001 3085", "structure_Å": "C1 0.00 0.00 1.29; H2 0.36 0.27 2.29; C3 -0.32 -1.93 1.98; H4 0.49 -1.84 2.71; C5 -1.35 -2.80 2.34; H6 -1.24 -3.26 3.33; C7 -2.39 -3.40 1.51; H8 -3.01 -4.10 2.10; Al(s) -1.32 1.17 0.30; Al(s) -0.32 -1.59 0.00; Al(s) 1.57 0.40 0.01; Al(s) -1.51 -4.56 0.01; Al(s) -3.51 -2.44 0.15"}}, "run_times": ["a search for a fragment's poses with the learned potential PET-MAD (96 atoms): 559 s on 16 vCPUs (Intel Xeon).", "a search for a step's saddles with the learned potential PET-MAD (96 atoms): 937 s on 16 vCPUs (AMD EPYC).", "rev-vdW-DF2 search for a saddle and its ends in our DFT code, with the learned potential PET-MAD choosing the steps (96 atoms): 872 s on 16 vCPUs (AMD EPYC).", "rev-vdW-DF2 relaxation of a slab in our DFT code (88 atoms): 45 s on 16 vCPUs (AMD EPYC).", "rev-vdW-DF2 single point on a slab in our DFT code, with a search for lower electronic states, 3 runs (88 to 96 atoms): 29 to 243 s each on 16 vCPUs (AMD EPYC).", "r²SCAN+rVV10 single point on a slab in our DFT code, with a search for lower electronic states, 2 runs (88 to 96 atoms): 112 to 325 s each on 16 vCPUs (AMD EPYC, Intel Xeon).", "optB88-vdW single point on a slab in our DFT code, with a search for lower electronic states, 2 runs (88 to 96 atoms): 32 to 139 s each on 16 vCPUs (AMD EPYC, Intel Xeon).", "RPBE single point on a slab in our DFT code, with a search for lower electronic states, 2 runs (88 to 96 atoms): 34 to 177 s each on 16 vCPUs (AMD EPYC, Intel Xeon).", "searches for saddles and their ends with a learned potential, and not DFT (96 atoms): 21 s on one shared H100.", "rev-vdW-DF2 force constants of an adsorbate by finite differences in our DFT code, 2 runs (96 atoms): 536 to 579 s each on 16 vCPUs (AMD EPYC)."]}